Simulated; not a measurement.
{"property": "hyperfine couplings of a paramagnetic defect, as ESR and ENDOR would see them", "host": "diamond", "formula": "C", "defect": "As on a site of C next to a vacancy of C", "symbol": "As_C–v_C", "charge": 0, "spin_S": "1/2", "method": "Every coupling is calculated by DFT, and not measured, in the plane-wave PAW program VASP 6.6.1 (a patched build), with the tensors as in Szász, Hornos, Marsman and Gali (Phys. Rev. B 88, 075202). Each is under its method's name: the screened hybrid HSE06; DD-PBE0, an unscreened hybrid with a share of 1/ε∞ = 0.173 of exact exchange (with ε∞ from r²SCAN in our DFT code); the meta-GGA r²SCAN; or the GGA PBEsol. With less exact exchange a trapped carrier tends to spread further. The cell has 216 sites, on r²SCAN's lattice from our DFT code, with the Γ point alone, a cutoff of 400 eV and the PAW files As_GW and C. The starting structure and the spin came from an earlier search over sites, shapes and spins, in r²SCAN and HSE06 in our DFT code. That state was first relaxed more tightly in HSE06 in that program. HSE06 relaxed it at that spin, aiming at forces under 0.05 eV/Å. Each method was then made self-consistent at that one structure and spin, from HSE06's orbitals. The contact term includes VASP's perturbative term for the core's polarisation at C, which VASP finds with a GGA's potential in every method. It leaves out the frozen core's polarisation at As. The calculation is scalar-relativistic, with no spin–orbit coupling, and so has no g shift and no orbital term. It has no vibrations either. Nuclear spins, moments and abundances are from EasySpin's table, after Stone (IAEA INDC(NDS)-0658 and 0650).", "lab_check": "For nuclei other than transition-metal guests' own, the method passed its check against 73 measured couplings of 45 centres: HSE06's median error in a coupling's size was 7%, with 65 within 30%. DD-PBE0's was 7%, r²SCAN's 10% and PBEsol's 19%. HSE06's median error in 16 measured quadrupole couplings' sizes was 8%, and 58 of 71 centres had the point group of their source's model. Signs weren't checked, and many of the measured values were read from abstracts or from others' tables. Another 8 measured centres have no finished calculation.", "known_error": "In tests in HSE06 on a few centres, the largest coupling of the atom with the most spin changed by up to 7% in a cell twice as large (5 centres, in SiC, AlN, Si₃N₄ and HfO₂), by up to 3% with a higher cutoff and finer grids (9 centres), and by under 1% when relaxed further (10). In the first two of those tests, weaker couplings changed by up to 11% and 6%. All of those were at the Γ point. For five more centres in smaller cells of InGaZnO₄, In₂O₃ and ZnO, three of them at a mean-value point, the higher cutoff and finer grids changed none by over 4%. In narrower gaps the spin reaches further, and the errors are larger: for Se⁺ in Si, in PBEsol, 512 sites on a mesh changed the nearest Si's coupling by about 20%, and a weaker one by over a factor of two. Each PAW file was tested on a few small radicals or free ions, against all-electron X2C in PySCF in the same functional, with the coupling's operator by our own code. Each isotope below has VASP's error in a for the worst test with s-like spin, and for the worst with pure p or d spin, whose a comes from polarisation alone, where there was such a test. Those errors are percentages of the all-electron HSE06 value, and a positive one lies on the side away from zero. With p or d spin, much of r²SCAN's and PBEsol's difference from HSE06 in a is this error in the core's treatment, so b and the atoms' spins compare the functionals more fairly. The field gradients weren't tested in that way. Quadrupole couplings of B, Zn, Ga, Ge and In may be somewhat off. Searching 61 defects again, with three times the random moves, found a lower state at 7 of their 183 stable charges (4%).", "definitions": "Couplings are for H = S·A·I, with the state's whole spin S, and include the sign of the isotope's magnetic moment. The isotropic part a is the contact term. The axial part b is half of the dipolar principal value of largest size, so an axial tensor has a + 2b along its axis and a − b across it. At g = 2, 28.0 MHz splits a line by 1 mT. Vzz is the electric field gradient's principal value of largest size, and η is |Vxx − Vyy|/|Vzz|. In the methods other than HSE06, b and Vzz are from the principal values whose axes lie nearest to HSE06's. An atom's spin is the net spin, in electrons, of all the space that is nearer to it than to any other atom, so a vacancy's is shared among its neighbours. The parts by angular momentum are those within its PAW sphere, which misses much of a diffuse orbital and can take in some of a neighbour's. Places are in Å from the defect's middle. They and the axes are in the Cartesian frame of the primitive cell below. A small v is a vacancy.", "notes": ["The energy changes little in HSE06 as the spin is shared otherwise among its atoms, so a real centre may share it otherwise, or show an average."], "structure_in_HSE06": {"in_words": "One As lies about midway between a 4-fold site of C and a 4-fold site of C, both empty, with 6 C at 2.00 to 2.03 Å.", "atoms_as_element_x_y_z_spin": ["As 0.00 0.00 0.00 -0.01", "C 1.35 0.58 1.36 0.04", "C 1.35 -1.36 -0.58 0.04", "C -1.35 -0.57 -1.36 0.04", "C -1.35 1.36 0.57 0.04", "C -0.58 -1.37 1.37 0.23", "C 0.58 1.37 -1.37 0.23"]}, "spin_on_all_atoms_by_element": {"HSE06": {"As": -0.01, "C": 1.01}, "DD-PBE0": {"As": 0.0, "C": 1.0}, "r²SCAN": {"As": -0.01, "C": 1.01}, "PBEsol": {"As": 0.01, "C": 0.99}}, "isotopes": {"⁷⁵As": {"I": "3/2", "γ/2π_MHz/T": 7.315, "Q_barn": 0.314, "natural_abundance_percent": 100.0, "tests_on_radicals": {"with s-like spin": {"all_electron_a_in_HSE06_MHz": 1127, "VASP's_error_percent": {"HSE06": 2, "r²SCAN": -3, "PBEsol": 3}}, "with pure p spin": {"all_electron_a_in_HSE06_MHz": -25.0, "VASP's_error_percent": {"HSE06": 43, "r²SCAN": 218, "PBEsol": -30}}, "VASP's_error_in_b_in_HSE06_percent": 1}}, "¹³C": {"I": "1/2", "γ/2π_MHz/T": 10.708, "natural_abundance_percent": 1.07, "tests_on_radicals": {"with s-like spin": {"all_electron_a_in_HSE06_MHz": 288, "VASP's_error_percent": {"HSE06": 1, "r²SCAN": 9, "PBEsol": 5}}, "with pure p spin": {"all_electron_a_in_HSE06_MHz": 83.2, "VASP's_error_percent": {"HSE06": 5, "r²SCAN": 40, "PBEsol": 19}}, "VASP's_error_in_b_in_HSE06_percent": 3}}}, "about_the_shells": "No symmetry was imposed on the runs. The approximate point group has those of the crystal's operations that keep the nearby atoms within 0.07 Å (0.2 Å in a flexible network, if its bonds match), and the main spins and their couplings within 15%, in HSE06 or on a mesh if one was run. Spins and tensors are averaged over it, since the supercell and its k-point often have less symmetry than the defect. Where they split like nuclei by more than that, the group found is too low. A shell is the nuclei of one element that lie about as far from the defect's middle and whose principal values match within about 5% of the largest, by symmetry or by chance. Its values are their mean, and its place, neighbours and axis are those of one of them. Only the defect's own atoms, those with the most spin and the most strongly coupled are given, and none that lies nearly as close to the defect's image in the next cell. The values are for one frozen structure, whose spin can be gathered on fewer atoms than ESR finds. A real centre that hops or tunnels between like distortions shows their average, and one on another of the host's sites may differ.", "approximate_point_group": "C2h", "shells": [{"nucleus": "⁷⁵As", "count": 1, "role": "the defect's own", "place_Å": "0.00 0.00 0.00", "from_the_nearest_atom_with_the_most_spin_Å": 2.03, "neighbours": "6 C at 2.00 to 2.03 Å", "spin_on_each_atom": {"HSE06": -0.011, "DD-PBE0": -0.004, "r²SCAN": -0.01, "PBEsol": 0.014}, "spin_in_its_sphere_in_HSE06": {"s": -0.011, "p": -0.042, "d": 0.047}, "isotropic_a_MHz": {"HSE06": -233, "DD-PBE0": -190, "r²SCAN": -165, "PBEsol": -87.1}, "axial_b_MHz": {"HSE06": -13.1, "DD-PBE0": -10.4, "r²SCAN": -11.2, "PBEsol": -3.06}, "principal_values_in_HSE06_MHz": [-259, -223, -217], "axis_of_b_in_HSE06": "0.52 0.60 -0.60", "quadrupole_coupling_eQVzz/h_MHz": {"HSE06": 59.3, "DD-PBE0": 60.0, "r²SCAN": 59.3, "PBEsol": 62.7}, "η_in_HSE06": 0.34}, {"nucleus": "¹³C", "count": 2, "role": "the one with the most spin in HSE06", "place_Å": "0.58 1.37 -1.37", "neighbours": "3 C at 1.51 to 1.54 Å and 1 As at 2.03 Å", "spin_on_each_atom": {"HSE06": 0.231, "DD-PBE0": 0.219, "r²SCAN": 0.205, "PBEsol": 0.182}, "spin_in_its_sphere_in_HSE06": {"s": 0.015, "p": 0.147}, "isotropic_a_MHz": {"HSE06": 78.6, "DD-PBE0": 71.7, "r²SCAN": 80.3, "PBEsol": 54.3}, "core's_part_of_a_in_HSE06_MHz": -30.9, "axial_b_MHz": {"HSE06": 26.9, "DD-PBE0": 25.7, "r²SCAN": 24.6, "PBEsol": 21.2}, "principal_values_in_HSE06_MHz": [132, 51.9, 51.3], "axis_of_b_in_HSE06": "0.59 0.57 -0.57"}, {"nucleus": "¹³C", "count": 4, "place_Å": "-1.35 -0.57 -1.36", "from_the_nearest_atom_with_the_most_spin_Å": 2.74, "neighbours": "3 C at 1.51 to 1.55 Å and 1 As at 2.00 Å", "spin_on_each_atom": {"HSE06": 0.044, "DD-PBE0": 0.043, "r²SCAN": 0.039, "PBEsol": 0.037}, "spin_in_its_sphere_in_HSE06": {"s": 0.003, "p": 0.029}, "isotropic_a_MHz": {"HSE06": 12.1, "DD-PBE0": 11.1, "r²SCAN": 11.4, "PBEsol": 8.95}, "core's_part_of_a_in_HSE06_MHz": -6.0, "axial_b_MHz": {"HSE06": 5.55, "DD-PBE0": 5.32, "r²SCAN": 5.05, "PBEsol": 4.55}, "principal_values_in_HSE06_MHz": [23.2, 6.69, 6.38], "axis_of_b_in_HSE06": "0.70 0.60 0.40"}, {"nucleus": "¹³C", "count": 4, "place_Å": "2.25 3.14 -1.34", "from_the_nearest_atom_with_the_most_spin_Å": 2.43, "neighbours": "4 C at 1.53 to 1.55 Å", "spin_on_each_atom": {"HSE06": 0.02, "DD-PBE0": 0.019, "r²SCAN": 0.02, "PBEsol": 0.018}, "spin_in_its_sphere_in_HSE06": {"s": 0.002, "p": 0.014}, "isotropic_a_MHz": {"HSE06": 9.46, "DD-PBE0": 8.8, "r²SCAN": 10.1, "PBEsol": 6.98}, "core's_part_of_a_in_HSE06_MHz": -2.99, "axial_b_MHz": {"HSE06": 2.94, "DD-PBE0": 2.9, "r²SCAN": 3.02, "PBEsol": 2.71}, "principal_values_in_HSE06_MHz": [15.3, 6.57, 6.46], "axis_of_b_in_HSE06": "0.63 0.61 -0.48"}, {"nucleus": "¹³C", "count": 2, "place_Å": "0.46 3.11 -3.11", "from_the_nearest_atom_with_the_most_spin_Å": 2.46, "neighbours": "4 C at 1.54 to 1.56 Å", "spin_on_each_atom": {"HSE06": 0.017, "DD-PBE0": 0.017, "r²SCAN": 0.018, "PBEsol": 0.016}, "spin_in_its_sphere_in_HSE06": {"s": 0.002, "p": 0.012}, "isotropic_a_MHz": {"HSE06": 9.12, "DD-PBE0": 8.52, "r²SCAN": 10.0, "PBEsol": 6.85}, "core's_part_of_a_in_HSE06_MHz": -2.53, "axial_b_MHz": {"HSE06": 2.46, "DD-PBE0": 2.43, "r²SCAN": 2.53, "PBEsol": 2.27}, "principal_values_in_HSE06_MHz": [14.0, 6.75, 6.58], "axis_of_b_in_HSE06": "0.51 0.61 -0.61"}, {"nucleus": "¹³C", "count": 2, "place_Å": "-0.42 2.20 -2.20", "from_the_nearest_atom_with_the_most_spin_Å": 1.54, "neighbours": "4 C at 1.54 to 1.56 Å", "spin_on_each_atom": {"HSE06": 0.0, "DD-PBE0": 0.001, "r²SCAN": 0.0, "PBEsol": 0.004}, "spin_in_its_sphere_in_HSE06": {"s": -0.001, "p": -0.002}, "isotropic_a_MHz": {"HSE06": -8.0, "DD-PBE0": -7.18, "r²SCAN": -7.29, "PBEsol": -5.21}, "core's_part_of_a_in_HSE06_MHz": 0.29, "axial_b_MHz": {"HSE06": 0.82, "DD-PBE0": 0.85, "r²SCAN": 0.86, "PBEsol": 0.92}, "principal_values_in_HSE06_MHz": [-9.08, -8.55, -6.37], "axis_of_b_in_HSE06": "0.39 0.65 -0.65"}, {"nucleus": "¹³C", "count": 4, "place_Å": "1.38 2.26 -0.45", "from_the_nearest_atom_with_the_most_spin_Å": 1.51, "neighbours": "4 C at 1.51 to 1.56 Å", "spin_on_each_atom": {"HSE06": 0.006, "DD-PBE0": 0.007, "r²SCAN": 0.006, "PBEsol": 0.009}, "spin_in_its_sphere_in_HSE06": {"s": -0.001, "p": 0.002}, "isotropic_a_MHz": {"HSE06": -6.95, "DD-PBE0": -6.1, "r²SCAN": -6.2, "PBEsol": -3.98}, "core's_part_of_a_in_HSE06_MHz": -0.76, "axial_b_MHz": {"HSE06": 1.85, "DD-PBE0": 1.85, "r²SCAN": 1.93, "PBEsol": 1.8}, "principal_values_in_HSE06_MHz": [-8.98, -8.63, -3.26], "axis_of_b_in_HSE06": "0.79 0.61 -0.01"}], "agreement_between_methods": {"about": "Each is against HSE06. The overlap is 1 − Σ|s − s′|/Σ(|s| + |s′|) over all atoms, and is 1 where their spins are the same. The counts and the mean are over the shells above that have a principal value of 5 MHz or more in HSE06, and the mean is of the changes' sizes, in the principal value whose axis lies nearest to that of HSE06's largest.", "DD-PBE0": {"overlap_of_the_atoms'_spins": 0.97, "shells_with_the_same_sign_of_a": "7 of 7", "same_strongest_shell": true, "mean_change_in_the_largest_principal_value_percent": 8}, "r²SCAN": {"overlap_of_the_atoms'_spins": 0.93, "shells_with_the_same_sign_of_a": "7 of 7", "same_strongest_shell": true, "mean_change_in_the_largest_principal_value_percent": 10}, "PBEsol": {"overlap_of_the_atoms'_spins": 0.87, "shells_with_the_same_sign_of_a": "7 of 7", "same_strongest_shell": false, "mean_change_in_the_largest_principal_value_percent": 30}}, "host_crystal": {"space_group": "Fd-3m", "primitive_cell_Å": ["0.0000 1.7799 -1.7799", "-1.7799 -1.7799 0.0000", "0.0000 1.7799 1.7799"], "supercell_matrix": [[-3, 0, 3], [-3, 0, -3], [-3, -6, -3]], "nearest_image_Å": 10.7}, "run_times": ["a rough start in PBEsol or PBEsol+U, an HSE06 relaxation, and the couplings in HSE06 and then in the three other methods, in VASP (215 atoms): 1,410 s on 16 vCPUs (Intel Xeon)."]}